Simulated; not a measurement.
{"formula": "BiInS2", "space_group": "C2/c", "property": "Bader charges", "method": {"name": "r²SCAN+rVV10, with Bader's analysis of the density", "program": "our DFT code", "known_error": "In our tests on over 100 crystals, our DFT code's and VASP's mean charges of an element differed by 0.01 e in the median, and by about 0.3 e at most, in perchlorates, where our DFT code's match a calculation with all the electrons."}, "notes": ["A Bader charge is not an oxidation state: in a salt it's usually smaller, and in an alloy it also counts how the atoms share the space.", "Our own script averages the atoms' charges, and gives any maximum of the density on a bond between two like atoms of a non-metal or metalloid to those atoms.", "Electrons between the atoms, as in an electride, count as an atom's unless the density has a maximum there.", "The values leave out spin–orbit coupling."], "values": {"mean_charges_e": {"Bi": 0.53, "In": 1.43, "S": -0.98}, "mean_basin_volumes_Å3": {"Bi": 33.1, "In": 14.6, "S": 26.1}}, "structure": {"cell": {"a": 17.09, "b": 3.641, "c": 6.649, "beta": 105.08}, "sites": [["Bi", "4a", 0, 0, 0], ["In", "4c", 0.25, 0.25, 0], ["S", "8f", 0.1614, 0.2331, 0.6107]], "relaxed_in": "r²SCAN+rVV10", "starting_structure": "a calculated one from the Alexandria database"}, "ground_state": {"method": "r²SCAN+rVV10", "program": "our DFT code", "energy_above_hull_meV_per_atom": 43, "magnetic_order": "none"}, "notes_on_the_results": {"notes": ["The remaining notes are on the crystal's structure and ground state.", "Another structure of this formula, one from Alexandria in space group P2_1/m, lies 13 meV per atom below the crystal."]}, "run_times": {"this_property": ["Our DFT code, r²SCAN+rVV10 single point with Bader charges (8 atoms, 480 k-points): 12 s on 16 vCPUs (AMD EPYC)."]}}